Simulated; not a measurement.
{"material": "amorphous SiO₂/largely crystalline HfO₂ with an oxide layer of 50% Nb and 50% Tm, at 10.9×10¹⁴ cations/cm²", "family": "thinner and thicker dipole layers between amorphous silica and largely crystalline hafnia", "design": {"dopant": "Nb", "codopant": "Tm", "share": 50, "cations": 12}, "added_cations_1e14_per_cm2": {"Nb": 5.44, "Tm": 5.44}, "method": "Learned potentials made this structure. NEP89 quenched the two films, and PET-MAD relaxed them, and then, with every mass set to 25 u, melted the middle of the stack at 5000 K, held it at 3200 K for 4.5 ps, cooled it to 1400 K in 9 ps and then to 100 K, and relaxed it. r²SCAN in our DFT code at 500 eV (PAW, Γ point, dipole correction) then relaxed it for up to 12 steps, towards 0.12 eV/Å. Atoms tagged 0 stayed where the potentials put them, and those tagged 2 moved as one body. The undoped stacks' and crystalline oxides' values were calculated beforehand in our DFT code, with the same PAW files. A threshold shift is the vacuum step of a blank, which is the same stack with a layer of HfO₂, less this stack's. The learned potential is poor for open 4f shells, so it melted Lu in place of Tm, and only the DFT relaxation tells the two apart. There Tm is trivalent, with its 4f electrons held in the core, so their levels are left out of the gap. The blank's layer has as many cations as this one. What HSE06 adds to the blank is taken from a blank with eight. No cell was tested for whether bonds still join the silica to the hafnia.", "check_against_measurements": "At this dose the method failed its check. With La, Al and Y, mean shifts from the blank were 0.37 V off, where predicting no shift gives 0.29, though the three came out in the measured order. From the stack with no layer, which wasn't the check's zero, they were 0.20 V off. The measured values were interpolated or scaled from other doses, and the other elements and quantities are unchecked at this one. No measured shift was compared for Nb. No measured shift was compared for Tm.", "limits": "There is no silicon channel, gate metal or fixed charge, and the layer was put at the interface by hand. The potentials have no explicit long-range electrostatics. PET-MAD's energies favour large dipoles more than r²SCAN's do, so it probably exaggerates differences between layers. The slab's free faces can set its gap. The melt's height is fixed by an assumed volume for each oxide, which the added thickness mostly repeats.", "note": "This is one small glass. Its step scatters from glass to glass by 0.6 to 1.2 V, depending on the layer, so only the mean of many is a prediction. A state's shares are as our DFT code divides it among the atoms, and another division would give other shares.", "caution": "Some of these results are doubtful; see the notes after them.", "zero_of_the_shifts": "The blank only adds HfO₂ to HfO₂, which should shift nothing, yet its vacuum step lies 0.41 ± 0.05 V from that of the stack with no layer, for an unknown cause. So the zero of these shifts is unsure by about that much, and those from the blank were mostly more negative than the measured ones. This layer's mean shift is negative from the blank and positive from the stack with no layer, so the calculation doesn't show which way it moves a threshold.", "threshold_shift_of_all_cells_V": {"mean": -0.107, "standard_error": 0.078, "cells": 128, "mean_from_the_stack_with_no_layer": 0.303}, "r2SCAN": {"vacuum_step_hafnia_less_silica_eV": -0.466, "slab_gap_eV": 3.456, "highest_filled_state_shares": {"O": 0.94, "Si": 0.0, "Hf": 0.04, "Nb": 0.01, "Tm": 0.01}, "lowest_empty_state_shares": {"O": 0.35, "Si": 0.0, "Hf": 0.06, "Nb": 0.58, "Tm": 0.01}, "threshold_shift_V": -1.389, "largest_force_left_eV_per_angstrom": 0.078, "dopants": {"Nb": {"effective_coordination_number": 4.12, "oxygen_bond_angstrom": 1.874, "share_of_its_oxygens_on_Si": 0.24, "share_of_its_oxygens_on_Hf": 0.36}, "Tm": {"effective_coordination_number": 5.75, "oxygen_bond_angstrom": 2.24, "share_of_its_oxygens_on_Si": 0.2, "share_of_its_oxygens_on_Hf": 0.5}}, "Si_O_Si_bridges": 41, "oxygens_on_one_Si": 13, "O_O_bonds": 0}, "structure_from_the_learned_potentials": {"cell_angstrom": [10.5, 10.5, 31.0], "elements": "O O Si O O Si O Si Si O O O Si O O O O O O O O O O Si O O O O O Si Si O Si Si O O O O Si O O O O Si Si O Si Si Si O O Si Si O Si O O O Si O O O Si O Si O O Si O O O Si O O Hf O O O Hf O Hf O O O O O O Hf O O Hf O O O O O Hf O Hf O Hf O Hf O Hf Hf O Hf Hf Hf O Hf O O Hf O O Hf O Hf O Hf O O O O O O O O Hf Hf O Hf O O O O Hf O Hf O O O Nb Nb Nb O O O O O O O O O O Nb O O Tm O O O O Tm O O Nb Tm Tm O O Nb O O Tm O O Tm", "tags": "101110010000011110111100011001100101111000100010100000101101001000011010121221211211122112111121122211222212222121212122112212211112111222211212111111111111111111111111111111111111", "positions_angstrom": [[6.399, 7.155, 11.102], [4.267, 9.809, 8.819], [3.148, 9.481, 12.212], [5.037, 5.878, 13.037], [5.621, 6.7, 15.884], [1.011, 0.326, 6.772], [6.202, 9.382, 6.899], [8.062, 0.317, 11.997], [4.406, 6.244, 7.241], [1.91, 1.123, 5.67], [3.037, 5.492, 7.631], [6.726, 3.792, 5.211], [10.164, 8.204, 6.659], [1.224, 6.56, 9.905], [7.947, 9.319, 11.35], [1.384, 0.969, 15.02], [8.858, 3.351, 11.438], [7.624, 4.59, 7.629], [2.804, 1.396, 9.733], [4.215, 8.261, 12.23], [0.996, 2.495, 11.259], [2.463, 9.535, 10.709], [8.337, 10.475, 7.889], [10.288, 6.881, 9.201], [7.386, 8.302, 8.938], [2.174, 4.082, 9.52], [8.212, 7.917, 14.353], [5.408, 3.419, 7.493], [9.9, 5.67, 8.195], [1.826, 9.897, 14.928], [4.909, 6.871, 11.745], [10.489, 1.35, 7.477], [3.357, 1.663, 6.197], [2.284, 5.644, 10.699], [8.288, 2.269, 6.558], [9.212, 1.394, 15.7], [2.023, 9.377, 13.375], [3.343, 9.749, 15.606], [7.706, 7.965, 10.489], [9.252, 4.658, 5.707], [2.946, 2.609, 7.478], [0.332, 9.541, 6.046], [7.718, 0.416, 13.548], [2.288, 4.052, 7.806], [7.985, 3.82, 6.239], [8.599, 2.178, 9.193], [7.748, 2.695, 10.452], [4.647, 9.438, 7.278], [2.816, 10.339, 9.34], [0.233, 6.815, 6.024], [1.908, 10.267, 7.996], [6.268, 4.406, 8.482], [8.918, 1.454, 7.796], [4.84, 5.424, 5.875], [2.385, 2.701, 10.532], [10.433, 8.205, 8.273], [2.032, 5.321, 19.614], [6.601, 3.756, 9.931], [7.622, 9.087, 7.553], [9.117, 7.1, 10.343], [4.16, 0.255, 6.425], [5.475, 5.844, 8.449], [10.081, 2.441, 12.102], [4.175, 7.852, 7.031], [10.364, 5.351, 6.662], [8.543, 8.26, 6.5], [1.026, 4.237, 6.805], [10.117, 6.302, 17.95], [3.8, 6.224, 10.672], [4.233, 2.712, 5.281], [7.102, 1.361, 11.128], [5.255, 3.833, 5.896], [4.773, 1.065, 17.744], [6.59, 0.782, 25.729], [6.262, 6.114, 21.542], [6.593, 4.282, 25.739], [1.339, 0.78, 25.729], [7.672, 7.319, 19.004], [2.635, 9.523, 25.36], [1.32, 0.67, 17.639], [5.276, 3.277, 17.69], [9.36, 2.53, 23.97], [5.94, 0.688, 22.174], [6.222, 10.442, 15.72], [3.739, 3.114, 11.307], [9.032, 7.782, 25.781], [6.638, 6.029, 23.777], [2.359, 4.782, 17.777], [6.891, 4.891, 17.895], [6.635, 9.532, 23.772], [1.774, 5.81, 21.527], [0.151, 0.661, 22.142], [3.229, 2.978, 18.085], [5.407, 8.004, 22.148], [6.639, 2.539, 23.775], [9.601, 5.042, 18.834], [8.131, 3.484, 18.859], [1.387, 6.026, 23.777], [2.637, 2.526, 25.363], [6.591, 7.783, 25.73], [6.992, 9.439, 21.776], [6.125, 3.097, 19.499], [7.886, 9.529, 25.355], [4.107, 9.525, 23.97], [10.473, 0.78, 24.255], [7.888, 2.528, 25.359], [3.255, 9.317, 18.431], [7.887, 6.029, 25.362], [2.636, 6.024, 25.364], [10.472, 7.779, 24.256], [3.78, 7.776, 25.787], [5.888, 6.519, 17.988], [3.785, 4.274, 25.789], [1.005, 3.58, 16.386], [5.221, 7.776, 24.259], [0.58, 9.977, 19.79], [4.11, 6.027, 23.976], [9.99, 1.206, 20.207], [1.339, 7.776, 25.732], [10.476, 4.28, 24.26], [2.744, 4.25, 22.157], [1.227, 9.378, 21.615], [9.032, 0.777, 25.78], [9.358, 9.53, 23.964], [9.724, 2.176, 18.39], [3.78, 0.771, 25.782], [1.39, 2.536, 23.776], [5.932, 8.658, 17.675], [4.302, 5.25, 17.695], [2.489, 7.721, 21.313], [6.157, 2.538, 21.404], [5.226, 4.279, 24.263], [0.022, 7.714, 22.042], [2.502, 2.368, 21.878], [10.346, 2.993, 13.563], [4.112, 2.529, 23.976], [1.385, 9.527, 23.773], [9.035, 4.277, 25.783], [5.221, 0.777, 24.257], [8.255, 2.286, 20.639], [9.296, 6.417, 20.741], [1.342, 4.279, 25.737], [5.399, 3.745, 15.663], [9.36, 6.029, 23.973], [7.628, 9.13, 18.827], [4.815, 5.381, 14.913], [8.843, 6.275, 14.905], [7.206, 2.534, 17.214], [7.728, 5.094, 20.673], [10.43, 5.049, 21.68], [7.848, 7.524, 21.682], [10.482, 5.95, 14.258], [2.92, 10.404, 21.169], [9.047, 6.61, 16.77], [9.598, 0.892, 11.854], [1.845, 5.047, 12.071], [0.746, 9.074, 15.792], [4.333, 2.194, 12.882], [5.529, 4.312, 22.164], [5.162, 6.662, 19.901], [1.136, 8.93, 17.909], [1.334, 2.192, 20.309], [1.089, 6.368, 17.283], [6.044, 9.598, 20.012], [7.826, 4.732, 14.695], [1.401, 4.365, 14.08], [3.188, 2.961, 14.013], [8.659, 9.647, 17.424], [0.364, 1.808, 16.482], [8.282, 9.834, 15.261], [2.924, 1.061, 19.119], [5.989, 2.605, 13.409], [8.494, 9.977, 20.363], [4.818, 9.995, 16.786], [4.17, 2.171, 20.89], [10.251, 7.471, 19.115], [4.125, 8.63, 20.366], [3.033, 5.417, 15.284], [3.977, 0.356, 12.495], [7.433, 2.67, 15.063]]}, "structure_after_r2SCAN": {"cell_angstrom": [10.5, 10.5, 31.0], "elements": "O O Si O O Si O Si Si O O O Si O O O O O O O O O O Si O O O O O Si Si O Si Si O O O O Si O O O O Si Si O Si Si Si O O Si Si O Si O O O Si O O O Si O Si O O Si O O O Si O O Hf O O O Hf O Hf O O O O O O Hf O O Hf O O O O O Hf O Hf O Hf O Hf O Hf Hf O Hf Hf Hf O Hf O O Hf O O Hf O Hf O Hf O O O O O O O O Hf Hf O Hf O O O O Hf O Hf O O O Nb Nb Nb O O O O O O O O O O Nb O O Tm O O O O Tm O O Nb Tm Tm O O Nb O O Tm O O Tm", "tags": "101110010000011110111100011001100101111000100010100000101101001000011010121221211211122112111121122211222212222121212122112212211112111222211212111111111111111111111111111111111111", "positions_angstrom": [[6.382, 7.087, 11.048], [4.267, 9.809, 8.819], [3.161, 9.402, 12.152], [5.034, 5.738, 12.932], [5.714, 6.417, 15.717], [1.011, 0.326, 6.772], [6.202, 9.382, 6.899], [8.021, 0.275, 11.948], [4.406, 6.244, 7.241], [1.91, 1.123, 5.67], [3.037, 5.492, 7.631], [6.726, 3.792, 5.211], [10.164, 8.204, 6.659], [1.21, 6.546, 9.913], [7.896, 9.261, 11.366], [1.43, 0.86, 14.897], [8.79, 3.287, 11.457], [7.624, 4.59, 7.629], [2.739, 1.366, 9.729], [4.212, 8.171, 12.199], [0.912, 2.484, 11.17], [2.46, 9.456, 10.658], [8.337, 10.475, 7.889], [10.288, 6.881, 9.201], [7.386, 8.302, 8.938], [2.129, 4.071, 9.491], [8.249, 7.799, 14.169], [5.408, 3.419, 7.493], [9.9, 5.67, 8.195], [1.778, 9.776, 14.805], [4.898, 6.785, 11.702], [10.489, 1.35, 7.477], [3.357, 1.663, 6.197], [2.266, 5.607, 10.687], [8.288, 2.269, 6.558], [9.284, 1.221, 15.576], [1.988, 9.278, 13.251], [3.265, 9.502, 15.503], [7.683, 7.921, 10.481], [9.252, 4.658, 5.707], [2.946, 2.609, 7.478], [0.332, 9.541, 6.046], [7.702, 0.453, 13.504], [2.288, 4.052, 7.806], [7.985, 3.82, 6.239], [8.599, 2.178, 9.193], [7.705, 2.654, 10.44], [4.647, 9.438, 7.278], [2.809, 10.316, 9.338], [0.233, 6.815, 6.024], [1.908, 10.267, 7.996], [6.268, 4.406, 8.482], [8.918, 1.454, 7.796], [4.84, 5.424, 5.875], [2.328, 2.689, 10.501], [10.433, 8.205, 8.273], [2.073, 5.061, 19.447], [6.581, 3.734, 9.919], [7.622, 9.087, 7.553], [9.104, 7.081, 10.326], [4.16, 0.255, 6.425], [5.475, 5.844, 8.449], [10.036, 2.369, 12.058], [4.175, 7.852, 7.031], [10.364, 5.351, 6.662], [8.543, 8.26, 6.5], [1.026, 4.237, 6.805], [10.165, 6.054, 17.766], [3.78, 6.171, 10.619], [4.233, 2.712, 5.281], [7.061, 1.28, 11.036], [5.255, 3.833, 5.896], [4.807, 0.781, 17.557], [6.587, 0.48, 25.542], [6.286, 5.807, 21.364], [6.59, 3.979, 25.552], [1.336, 0.477, 25.543], [7.717, 7.05, 18.843], [2.631, 9.22, 25.174], [1.356, 0.42, 17.486], [5.315, 2.995, 17.519], [9.357, 2.227, 23.783], [5.963, 0.396, 21.996], [6.215, 10.072, 15.547], [3.717, 3.084, 11.212], [9.028, 7.479, 25.595], [6.635, 5.726, 23.59], [2.422, 4.536, 17.622], [6.95, 4.607, 17.713], [6.632, 9.229, 23.585], [1.768, 5.528, 21.364], [0.148, 0.358, 21.96], [3.258, 2.713, 17.905], [5.411, 7.703, 21.963], [6.636, 2.236, 23.588], [9.636, 4.776, 18.608], [8.165, 3.214, 18.685], [1.384, 5.723, 23.59], [2.634, 2.223, 25.176], [6.588, 7.48, 25.544], [6.995, 9.141, 21.604], [6.158, 2.818, 19.317], [7.883, 9.226, 25.169], [4.104, 9.222, 23.783], [10.47, 0.477, 24.069], [7.884, 2.225, 25.173], [3.269, 9.046, 18.258], [7.884, 5.726, 25.176], [2.632, 5.721, 25.178], [10.469, 7.476, 24.07], [3.777, 7.473, 25.601], [5.954, 6.227, 17.827], [3.782, 3.972, 25.602], [1.032, 3.417, 16.271], [5.218, 7.474, 24.073], [0.603, 9.69, 19.608], [4.106, 5.724, 23.79], [10.016, 0.909, 20.05], [1.335, 7.473, 25.546], [10.472, 3.977, 24.073], [2.75, 3.974, 21.996], [1.258, 9.081, 21.435], [9.028, 0.474, 25.594], [9.355, 9.227, 23.777], [9.797, 1.936, 18.228], [3.776, 0.468, 25.596], [1.386, 2.233, 23.589], [5.923, 8.366, 17.54], [4.371, 4.972, 17.525], [2.511, 7.425, 21.168], [6.172, 2.242, 21.214], [5.223, 3.976, 24.077], [0.042, 7.411, 21.856], [2.528, 2.098, 21.718], [10.322, 2.874, 13.525], [4.108, 2.226, 23.789], [1.382, 9.224, 23.587], [9.031, 3.974, 25.596], [5.217, 0.474, 24.071], [8.28, 1.985, 20.452], [9.301, 6.158, 20.543], [1.339, 3.976, 25.551], [5.462, 3.457, 15.504], [9.356, 5.726, 23.786], [7.613, 8.864, 18.666], [4.863, 5.114, 14.776], [8.839, 6.145, 14.733], [7.263, 2.263, 17.031], [7.757, 4.805, 20.479], [10.43, 4.766, 21.469], [7.857, 7.224, 21.517], [10.487, 5.823, 14.108], [2.95, 10.08, 20.974], [9.089, 6.416, 16.598], [9.559, 0.826, 11.769], [1.846, 4.947, 12.03], [0.617, 8.979, 15.602], [4.379, 2.132, 12.732], [5.548, 4.01, 21.979], [5.201, 6.356, 19.721], [1.152, 8.679, 17.716], [1.364, 1.892, 20.156], [1.146, 6.156, 17.111], [6.046, 9.33, 19.848], [7.816, 4.611, 14.514], [1.408, 4.236, 14.066], [3.26, 2.886, 13.893], [8.639, 9.473, 17.295], [0.396, 1.629, 16.412], [8.382, 9.693, 15.143], [2.962, 0.782, 18.963], [6.029, 2.653, 13.161], [8.5, 9.686, 20.205], [4.808, 9.698, 16.62], [4.183, 1.886, 20.708], [10.284, 7.208, 18.942], [4.143, 8.299, 20.169], [3.093, 5.244, 15.195], [4.0, 0.273, 12.408], [7.501, 2.515, 14.864]]}, "notes_on_the_results": {"known_limit": "Where our DFT code holds a lanthanide's 4f shell in the core, it uses pslibrary's PAW files with an added f projector. That projector was set by agreement with VASP, so a repeat in VASP isn't wholly independent. "}, "run_times": ["melt and quench of 2 cells with the learned potential PET-MAD, 64 runs (180 atoms): 2,581 to 5,042 s each on 4 vCPUs (AMD EPYC, Intel Xeon).", "r²SCAN relaxation in our DFT code, 128 runs (180 atoms): 157 to 736 s each on 16 vCPUs (AMD EPYC, Intel Xeon).", "HSE06 single point in our DFT code, 4 runs (180 atoms): 952 to 1,019 s each on 16 vCPUs (AMD EPYC)."]}